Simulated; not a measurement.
{"formula": "Zn3TeS2", "space_group": "Cc", "property": "point defect", "of": {"defect": "interstitial Te"}, "method": {"name": "HSE06 supercell at one k-point, with the atoms held where r²SCAN left them after a search in PBEsol, and corrected for its size", "program": "VASP 6.6.1, with our DFT code for the band gap and the permittivities, and pydefect 0.10.1 for the correction"}, "notes": ["Charges from +2 to −2 were calculated, in a supercell of 48 atoms whose images lie 10.5 Å apart. There, at one mean-value k-point, away from Γ, VASP relaxed 22 defect structures with PBEsol, and then, with r²SCAN, the best at each charge that the defect held. A relaxation stops, often at its first step in the second functional, once it is predicted to gain under 4 meV more in the first or 8 meV in the second, and that gain is counted. One that runs out of steps may have up to 50 meV left. The size correction (after Kumagai and Oba) uses a static permittivity of 9.6 to 9.7 by axis.", "Only its likeliest places were calculated, so a lower one may have been missed. Only the nearest neighbours are listed, so longer bonds may be left out.", "The remaining notes are on the crystal's structure and ground state.", "The gap in r²SCAN is typically 20 to 30% too narrow, by our tests."], "caution": "Some of these results are doubtful; see the notes after them.", "structure": {"cell": {"a": 6.892, "b": 11.947, "c": 6.883, "beta": 109.35}, "sites": [["Zn", "4a", 0, 0.0813, 0], ["Zn", "4a", 0.0364, 0.2355, 0.5024], ["Zn", "4a", 0.0448, 0.3992, 0.0326], ["Te", "4a", 0.4021, 0.0859, 0.1348], ["S", "4a", 0.4005, 0.2568, 0.6369], ["S", "4a", 0.4021, 0.4171, 0.1359]], "relaxed_in": "r²SCAN", "starting_structure": "a calculated one from the Alexandria database"}, "values": {"host_band_gap_eV": 2.58, "stable_charges": [2, 0], "further_charges_may_be_stable": true, "transition_levels": [{"charges": "+2/0", "above_valence_band_eV": 0.49, "below_conduction_band_eV": 2.09}]}, "ground_state": {"method": "r²SCAN", "program": "our DFT code", "energy_above_hull_meV_per_atom": 42, "magnetic_order": "none"}, "notes_on_the_results": {"notes": ["VASP then ran HSE06 on four of the defect's structures and on the perfect cell, with the atoms held. Those are the states that were stable in r²SCAN or might become so, and the hybrid hasn't tested any other charge. The valence-band top is the perfect cell's highest level, moved by r²SCAN's step from its k-point to the true top, and the gap of 2.6 eV is HSE06's by our DFT code. These values leave out spin–orbit coupling, which narrows the ground state's gap by 0.10 eV.", "As the Fermi level rises through the gap, the defect's charge goes from +2 to 0. (+2/0) lies 0.49 eV above the valence-band top and 2.09 eV below the conduction-band bottom. It takes more than one electron at once, but there the charge +1 lies 0.01 eV higher, so near that a negative U isn't shown. No negative state was found to be stable in the gap (though the crossing (0/−2) lies only 0.14 eV inside the conduction band).", "Counting from the valence-band top, the study from r²SCAN's energies, in the same gap, has (+2/+1) at 0.31 eV; (+1/0) at 0.56 eV.", "At a charge of 0, it has 1 S at 2.33 Å and 3 Zn at 2.56 to 2.63 Å, and one S atom has moved 1.7 Å away from it. At a charge of +2, it has 2 Zn at 2.66 to 2.92 Å, 2 Te at 2.73 Å and 1 S at 3.04 Å, and one Zn atom has moved 1.7 Å away from it.", "HSE06 often makes so wide a gap too narrow, by a few tenths of an eV or, in the widest, by over 2 eV, so levels may lie further from one edge or both than is given, and one just inside the true gap may be missed."], "on_the_method": {"known_error": "This sort of defect wasn't checked systematically, but donors' levels deeper than 0.1 eV were 0.3 eV from measured ones on average, and anion vacancies' 0.5 eV."}}, "run_times": {"this_property": ["Our DFT code, r²SCAN single point (12 atoms, 36 k-points): 11 s on 4 vCPUs (Intel Xeon 6975P-C).", "Our DFT code, HSE06 single point (12 atoms, 36 k-points): 83 s on 16 vCPUs (Intel Xeon).", "Our DFT code, r²SCAN single point with band energies (12 atoms, 80 k-points, bands at 4 k-points): 13 s on 4 vCPUs (Intel Xeon 6975P-C).", "Our DFT code, r²SCAN DFPT Γ-point phonons, permittivity and Born charges with their ground state (12 atoms, 4×4×4 k-mesh, further k-points of its own for the field's response): 1.8 min on 16 vCPUs (AMD EPYC).", "pydefect, finite-size charge corrections, 29 runs: 1 to 3 s each on 4 vCPUs, summing to 64 s.", "Its runs, timed or not, include those on the perfect crystal, and the semilocal search for the defect's structures."]}}